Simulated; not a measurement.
{"formula": "Sr2CoN2", "space_group": "I4/mmm", "property": "magnetic ordering temperature, exchange couplings and magnons", "method": {"name": "r²SCAN fit to collinear orders' energies, with a classical Monte Carlo", "program": "The DFT code and UppASD 6.0.2", "known_error": "On insulators in our tests, it came within a quarter of the measured ordering temperature for 8 of 17, and was mostly too high."}, "notes": ["These values belong to the calculated collinear order, which may well not be the real one, and another order would have others.", "The couplings are from the energies of collinear orders, with the relaxed crystal held. 14 runs were made, in cells of up to 20 atoms. The k-meshes have 54 to 128 points.", "The Curie–Weiss temperature is much rougher than an ordering temperature, and can have the wrong sign where couplings compete.", "A coupling's neighbours are the number of such pairs that an atom of its first site has, on average.", "With the same couplings, quantum spins S would have mean-field and Curie–Weiss temperatures (S + 1)/S times as large as these classical ones.", "The remaining notes are on the crystal's structure and ground state.", "r²SCAN can choose the wrong magnetic order, or give one to a crystal that really has none."], "caution": "Some of these results are doubtful; see the notes after them.", "structure": {"cell": {"a": 3.829, "c": 12.648}, "sites": [["Sr", "4e", 0, 0, 0.3484], ["Co", "2a", 0, 0, 0], ["N", "4e", 0, 0, 0.1402]], "relaxed_in": "r²SCAN", "starting_structure": "a calculated one from the Materials Project"}, "values": {"neel_temperature_K": null, "mean_field_temperature_K": null, "curie_weiss_temperature_K": -33, "model_keeps_the_order": null, "magnon_bandwidth_meV": null, "mean_spins_with_what_they_induce_μB": {"Co": 3.0}, "chief_couplings": [{"pair": "Co–Co", "distance_Å": 3.83, "neighbours": 4, "spins": "half opposed", "J_meV": 3.15}, {"pair": "Co–Co", "distance_Å": 5.42, "neighbours": 4, "spins": "opposed", "J_meV": -3.61}, {"pair": "Co–Co", "distance_Å": 6.88, "neighbours": 8, "spins": "half opposed", "J_meV": -0.84}]}, "ground_state": {"method": "r²SCAN", "program": "dft", "energy_above_hull_meV_per_atom": 0, "magnetic_order": "antiferromagnetic"}, "notes_on_the_results": {"notes": ["They are fitted to E = −Σ J e·e over pairs of unit vectors, so a positive J favours parallel spins. There are 4 couplings, out to 7.7 Å, which take in those of longer bonds. Of the couplings, 1 is too small to tell from none, and taken as none. The fit misses the energies by 0.49 meV per spin, where those energies span 21 meV per spin. So large a misfit could hide weak couplings that matter, so the results are rough.", "All of one atom's couplings add up to: Co +14.4 meV. In such a sum each counts as positive where it favours this order. In the model, parallel spins lie 12 meV per spin above this order, with the structure held.", "Cooled in UppASD, the model ends in a spiral or canted state, 0.35 meV per spin below this order. That gain is 4.6% of the cooled state's energy. In that state the Co–Co pairs at 6.88 Å that are parallel in this order have a mean cosine of −0.22, and the Co–Co pairs at 6.88 Å that are opposed in this order have a mean cosine of −0.22. The gain is under twice what the fit misses its own energies by, so it doesn't show which state is really lower.", "In a classical Monte Carlo (UppASD) the cooled state orders at 29 K, against 58 K in mean field. Since that state isn't the collinear order that was calculated, neither of its temperatures is given as a value.", "The remaining notes are on the crystal's structure and ground state.", "Without a U, the gap in r²SCAN of a compound with moments on an open d shell can be several times too narrow."]}, "run_times": {"this_property": ["r²SCAN single point, 6 runs (10 atoms, spin-polarised): from 14 s to 21 s (both of those: 120 k-points) on 4 vCPUs, summing to 1.7 min.", "r²SCAN single point, 8 runs (20 atoms, spin-polarised): from 7 s to 13 s (both of those: 60 k-points) on 16 vCPUs (AMD EPYC), summing to 67 s.", "UppASD, classical Heisenberg Monte Carlo temperature scan with the model's ground state (2 spins and 16 couplings per cell, supercells of some thousands of spins): 18 s on 16 vCPUs (Intel Xeon).", "Together these used 29 vCPU-minutes."]}}